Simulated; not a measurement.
{"material": "amorphous Ta₄₈Te₅₂ oxide", "family": "optical oxide films and glasses", "design": {"base": "Te", "second": "Ta", "second_percent": 48, "third": null, "third_percent": 0, "fourth": null, "fourth_percent": 0}, "nominal_atomic_percent": {"O": 69.14, "Ta": 14.81, "Te": 16.05}, "method": "One cell of this glass, which learned potentials quenched from the melt and DFT then relaxed. One cell's values scatter about the glass's. Springs kept the hot anions from pairing. So fast a quench leaves more disorder than a real glass has, and the composition may really crystallise or unmix. VASP then calculated the cells in r²SCAN+rVV10 at one k-point, without spin. A cell counts as relaxed if no force is over 0.15 eV/Å. A learned potential proposes how the ions follow a strain or a field, and directions in which it slides are pinned. That can leave one cell's modulus a fifth too high. The moduli are Voigt's averages, an upper bound. Neighbours are counted within 1.32 times the cation's usual distance to its three nearest anions, and their means are over the cations. The mean bond length averages each kind of bond's median. The formation energy is from the elements' crystals and molecules, whose runs had their own cutoff and k-meshes, with no correction. The electrons' responses are plain r²SCAN's. The spectrum is of independent electrons on a finer mesh, with the empty bands raised by HSE06's shift. Tauc's line is fitted where α is 30,000 to 200,000 per cm, and no gap is given where it ends well below the cells' lowest transitions. The index is at 633 nm, from ε∞ in a finite field, with that spectrum's dispersion.", "check_against_measurements": {"summary": "Against measurements on dense films and bulk glasses of oxides and oxynitrides, this method's mean error, and its root-mean-square error in a change, were: density 1% low and 5% (45 cases); Young's modulus 18% low and 21% (29 cases); index 1% high and 3% (34 cases); dielectric constant κ 3% low and 37% (76 cases); Tauc gap 13% low and 23% (31 cases, and 1 with no value). Over amorphous materials of all sorts, they were 1% high and 2% for 50 bond lengths, and 1% high and 13% for 53 coordination numbers. No formation energy or thermal conductivity was compared.", "properties": {"density": {"bar": "met", "least_change_taken_as_resolved": "12%"}, "Young's modulus": {"bar": "missed, with an error in a change of 21% (23% among films), against a bar of 11% and 64% for predicting no change", "least_change_taken_as_resolved": "26%"}, "refractive index": {"bar": "missed, with an error in a change of 4.1% among films, against a bar of 3.5% and 19% for predicting no change", "least_change_taken_as_resolved": "7%"}, "dielectric constant κ": {"bar": "missed, with an error in a change of 37% (45% among films), against a bar of 15% and 90% for predicting no change", "least_change_taken_as_resolved": "57%"}, "Tauc gap": {"bar": "missed, with an error in a change of 23%, against a bar of 9% and 39% for predicting no change", "least_change_taken_as_resolved": "26%"}, "mean bond length": {"bar": "missed, with an error in a change of 2.7% among films, against a bar of 2% and 22% for predicting no change", "least_change_taken_as_resolved": "4%"}, "mean coordination number": {"bar": "missed, with an error in a change of 13% (15% among films), against a bar of 10% and 69% for predicting no change", "least_change_taken_as_resolved": "17%"}}}, "atoms_in_the_cell": {"O": 72, "Ta": 16, "Te": 16}, "density_g_per_cm3": 6.425, "youngs_modulus_gpa": 74.327, "mean_coordination": 4.844, "mean_bond_length_angstrom": 1.949, "formation_energy_ev_per_atom": -2.148, "bulk_modulus_gpa": 48.977, "shear_modulus_gpa": 29.801, "failures": [], "structure_from_the_learned_potential": {"cubic_cell_side_angstrom": 11.622, "positions_angstrom": {"O": [[0.374, 8.014, 0.952], [10.348, 7.876, 2.864], [6.008, 9.85, 7.678], [8.335, 2.69, 8.999], [7.366, 1.182, 1.275], [8.36, 8.354, 8.421], [3.801, 2.533, 3.76], [10.273, 3.75, 7.728], [2.094, 10.11, 0.106], [1.999, 4.382, 4.445], [11.49, 10.541, 11.17], [1.923, 1.281, 11.489], [4.793, 11.027, 11.414], [10.239, 0.161, 4.743], [0.286, 10.331, 2.432], [10.228, 5.921, 0.932], [5.523, 8.214, 11.613], [11.366, 2.78, 4.906], [1.608, 9.006, 9.13], [7.96, 6.802, 6.163], [8.968, 10.307, 10.03], [8.065, 9.724, 5.887], [1.697, 0.755, 4.57], [6.494, 0.242, 6.038], [6.199, 3.661, 1.945], [11.429, 4.728, 2.861], [10.668, 8.735, 5.917], [3.885, 1.118, 5.943], [10.852, 4.254, 10.247], [4.16, 9.429, 9.656], [3.442, 5.583, 7.075], [9.617, 11.306, 7.263], [10.39, 0.984, 9.616], [7.109, 6.045, 0.934], [2.773, 7.889, 11.497], [3.074, 7.994, 4.387], [4.144, 10.57, 4.732], [10.694, 8.158, 10.083], [1.457, 4.024, 8.724], [6.535, 1.166, 10.312], [4.798, 0.302, 8.502], [5.265, 0.557, 2.943], [0.652, 6.725, 4.145], [5.927, 4.94, 6.118], [4.103, 9.442, 2.14], [11.17, 0.944, 1.015], [9.888, 5.316, 5.097], [8.685, 1.71, 6.47], [6.019, 3.646, 10.315], [1.573, 7.901, 6.734], [4.593, 5.736, 0.762], [2.556, 3.958, 11.283], [8.272, 3.492, 0.131], [0.611, 10.851, 6.469], [7.419, 5.32, 3.821], [4.547, 2.233, 0.526], [3.99, 6.132, 9.975], [4.35, 5.108, 3.333], [1.75, 5.935, 1.488], [7.981, 0.168, 3.667], [2.532, 0.32, 2.286], [5.794, 7.177, 7.964], [5.61, 8.269, 5.613], [8.694, 6.081, 10.051], [0.731, 5.039, 6.554], [1.112, 6.518, 10.356], [3.308, 10.012, 7.119], [9.332, 10.005, 1.188], [4.013, 3.335, 8.187], [5.609, 7.311, 2.947], [0.006, 1.648, 7.261], [6.402, 9.767, 3.661]], "Ta": [[11.603, 6.521, 2.161], [2.577, 5.895, 11.313], [3.966, 9.372, 0.316], [6.069, 5.536, 2.485], [0.827, 8.638, 10.894], [11.597, 4.613, 4.758], [1.109, 11.552, 1.057], [4.838, 8.7, 3.934], [9.407, 4.895, 11.231], [8.331, 11.597, 5.569], [9.86, 1.842, 7.999], [0.128, 0.921, 5.496], [3.554, 0.657, 3.88], [4.741, 11.252, 6.567], [7.059, 8.388, 6.879], [6.553, 2.601, 0.477]], "Te": [[3.303, 2.295, 10.741], [6.731, 11.14, 2.346], [2.938, 3.977, 2.886], [6.471, 2.44, 8.898], [9.829, 0.012, 11.269], [1.271, 8.392, 4.945], [10.923, 9.825, 7.394], [5.245, 5.333, 7.841], [8.823, 8.383, 10.254], [10.132, 9.762, 2.876], [7.996, 5.012, 5.606], [2.551, 3.822, 7.079], [3.1, 8.437, 8.099], [11.446, 5.05, 8.459], [5.695, 10.652, 9.64], [5.794, 6.39, 11.035]]}}, "structure_relaxed_by_dft": {"cubic_cell_side_angstrom": 11.631, "positions_angstrom": {"O": [[0.38, 8.018, 0.945], [10.346, 7.866, 2.833], [6.017, 9.856, 7.679], [8.389, 2.732, 9.034], [7.351, 1.169, 1.277], [8.346, 8.346, 8.46], [3.77, 2.534, 3.671], [10.313, 3.751, 7.749], [2.08, 10.12, 0.134], [1.979, 4.362, 4.459], [11.494, 10.559, 11.197], [1.909, 1.333, 0.036], [4.788, 11.038, 11.398], [10.252, 0.153, 4.733], [0.247, 10.305, 2.484], [10.25, 5.91, 0.916], [5.528, 8.243, 11.609], [11.319, 2.797, 4.945], [1.596, 9.074, 9.129], [7.957, 6.776, 6.196], [9.016, 10.288, 10.036], [8.088, 9.715, 5.921], [1.703, 0.856, 4.594], [6.518, 0.216, 6.051], [6.177, 3.645, 1.949], [11.45, 4.73, 2.87], [10.713, 8.821, 5.755], [3.935, 1.136, 5.923], [10.892, 4.248, 10.254], [4.155, 9.437, 9.654], [3.446, 5.599, 7.085], [9.683, 11.265, 7.253], [10.401, 0.964, 9.651], [7.083, 6.036, 0.912], [2.778, 7.902, 11.474], [3.107, 7.965, 4.443], [4.141, 10.564, 4.747], [10.71, 8.163, 10.078], [1.465, 4.095, 8.738], [6.605, 1.164, 10.296], [4.823, 0.304, 8.514], [5.277, 0.558, 2.952], [0.678, 6.75, 4.135], [5.908, 5.003, 6.101], [4.12, 9.423, 2.148], [11.125, 0.891, 1.049], [9.863, 5.325, 5.093], [8.687, 1.666, 6.55], [6.072, 3.647, 10.309], [1.529, 7.98, 6.729], [4.589, 5.782, 0.728], [2.584, 3.954, 11.278], [8.287, 3.476, 0.146], [0.639, 10.869, 6.452], [7.389, 5.342, 3.807], [4.557, 2.236, 0.441], [4.013, 6.131, 9.954], [4.283, 5.097, 3.257], [1.752, 5.935, 1.458], [7.979, 0.182, 3.686], [2.524, 0.193, 2.355], [5.76, 7.195, 7.981], [5.647, 8.263, 5.612], [8.726, 6.072, 10.052], [0.719, 5.066, 6.567], [1.126, 6.545, 10.331], [3.323, 10.018, 7.13], [9.348, 10.009, 1.19], [3.988, 3.35, 8.234], [5.599, 7.301, 2.958], [0.037, 1.647, 7.29], [6.41, 9.777, 3.674]], "Ta": [[11.612, 6.514, 2.154], [2.589, 5.898, 11.294], [3.958, 9.391, 0.321], [6.023, 5.525, 2.454], [0.829, 8.657, 10.904], [11.583, 4.63, 4.783], [1.073, 11.53, 1.111], [4.849, 8.698, 3.947], [9.425, 4.874, 11.23], [8.368, 11.581, 5.593], [9.902, 1.842, 8.036], [0.123, 0.942, 5.513], [3.562, 0.653, 3.89], [4.764, 11.263, 6.573], [7.067, 8.372, 6.902], [6.559, 2.599, 0.47]], "Te": [[3.236, 2.258, 10.748], [6.743, 11.16, 2.377], [2.856, 3.97, 2.87], [6.54, 2.45, 8.913], [9.814, 11.63, 11.288], [1.304, 8.414, 4.91], [10.978, 9.79, 7.316], [5.249, 5.359, 7.835], [8.85, 8.385, 10.274], [10.097, 9.737, 2.892], [7.963, 5.009, 5.571], [2.557, 3.846, 7.11], [3.071, 8.467, 8.117], [11.445, 5.073, 8.473], [5.693, 10.649, 9.639], [5.796, 6.437, 11.022]]}}, "run_times": ["melt and quench on the learned potential PET-MAD-S 1.6 (with VASP's single points, to correct its pressure), 6 runs (97 to 104 atoms): 8,537 to 15,334 s each on 4 vCPUs (AMD EPYC).", "r²SCAN+rVV10 relaxation in VASP, 6 runs (97 to 104 atoms): 404 to 969 s each on 16 vCPUs (AMD EPYC, Intel Xeon).", "r²SCAN response to a field in VASP, 4 runs (97 to 104 atoms): 1,326 to 2,143 s each on 16 vCPUs (AMD EPYC, Intel Xeon).", "r²SCAN+rVV10 force constants in VASP, 4 runs (97 to 104 atoms): 377 to 992 s each on 16 vCPUs (AMD EPYC, Intel Xeon).", "r²SCAN+rVV10 elastic constants in VASP, 5 runs (97 to 104 atoms): 1,110 to 1,377 s each on 16 vCPUs (AMD EPYC).", "HSE06 levels in VASP, 4 runs (97 to 104 atoms): 191 to 315 s each on 16 vCPUs (AMD EPYC, Intel Xeon).", "r²SCAN optical spectrum in VASP, 4 runs (97 to 104 atoms): 431 to 1,059 s each on 16 vCPUs (AMD EPYC, Intel Xeon).", "r²SCAN response to a field in VASP (again, by damped steps, as the Born charges had missed their sum rule) (97 atoms): 4,778 s on 16 vCPUs (AMD EPYC).", "r²SCAN+rVV10 elastic constants in VASP, with no result: 973 s on 16 vCPUs (AMD EPYC)."]}